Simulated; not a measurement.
{"formula": "Sr2VS4", "space_group": "Pnn2", "property": "band gap and magnetic moments under pressure", "method": {"name": "r²SCAN+rVV10, from cells of slightly less and more volume with the shape and atoms relaxed, at 0 K", "program": "dft", "known_error": "In our tests of r²SCAN on nine mostly stiff crystals without moments, the gap's dE/d ln V was on average 1.0 eV from the measured one and its dE/dP 7 meV per GPa, though a soft crystal's error per GPa can be many times that, and those tests say nothing of a magnet's slopes."}, "notes": ["The remaining notes are on the crystal's structure and ground state.", "Without a U, the gap in r²SCAN+rVV10 of a compound with moments on an open d shell can be several times too narrow.", "r²SCAN+rVV10 can choose the wrong magnetic order, or give one to a crystal that really has none."], "caution": "Some of these results are doubtful; see the notes after them.", "values": {"gap_slope_with_pressure_meV_per_GPa": -19.1, "gap_slope_with_log_volume_eV": 0.74, "least_direct_gap_slope_with_log_volume_eV": 0.74, "log_moment_slope_with_log_volume": 0.11, "hydrostatic_bulk_modulus_GPa": 38.7}, "structure": {"cell": {"a": 9.695, "b": 10.181, "c": 7.206}, "sites": [["Sr", "2a", 0, 0, 0], ["Sr", "2b", 0, 0.5, 0.449], ["Sr", "4c", 0.2456, 0.1903, 0.527], ["V", "4c", 0.2447, 0.7751, 0.5187], ["S", "4c", 0.0605, 0.784, 0.3365], ["S", "4c", 0.0666, 0.2761, 0.8515], ["S", "4c", 0.2388, 0.5817, 0.6611], ["S", "4c", 0.2403, 0.9313, 0.7353]], "relaxed_in": "r²SCAN+rVV10", "starting_structure": "a calculated one from the Open Quantum Materials Database"}, "ground_state": {"method": "r²SCAN+rVV10", "program": "dft", "energy_above_hull_meV_per_atom": 92, "band_gap_eV": 0.33, "magnetic_order": "ferromagnetic", "kind_of_order_is_decided_in_this_method": false}, "notes_on_the_results": {"notes": ["With 1% less and more volume (steps of 0.01 in ln V), and the shape and atoms relaxed, in the same magnetic order, the pressure changes by +0.40 and −0.38 GPa, which is a bulk modulus of 38.7 GPa. Each 1% of volume changes a by 0.25%, b by 0.51% and c by 0.23%.", "The r²SCAN+rVV10 gap changes by −7 meV when squeezed and by +7 meV when stretched, so dE/d ln V is 0.74 eV and dE/dP is −19.1 meV per GPa.", "The gap stays direct, so the least direct gap has nearly the same slope.", "The integral of the spin density's size, which is 0.20 μB per atom, changes by −0.11% when squeezed and by +0.11% when stretched, so d ln m/d ln V is 0.11. The net moment doesn't change.", "A slope of under 1 eV in the volume is within the method's error, so even its sign is unsure.", "The remaining notes are on the crystal's structure and ground state.", "The crystal's relaxation began in space group Ama2 with 14 atoms in the primitive cell, and didn't keep that symmetry."]}, "run_times": {"this_property": ["r²SCAN+rVV10 relaxation in a fixed cell, 6 runs (56 atoms, 3×3×3 k-mesh, spin-polarised): from 71 s (1 step) to 8.1 min (5 steps) on 16 vCPUs, summing to 26 min.", "r²SCAN+rVV10 single point, 3 runs (28 atoms, 54 k-points, spin-polarised): 56 to 69 s each on 16 vCPUs (Intel Xeon), summing to 3.1 min.", "r²SCAN+rVV10 single point with band energies, 3 runs (28 atoms, 54 k-points, bands at 19 k-points, spin-polarised): 60 to 92 s each on 16 vCPUs (Intel Xeon), summing to 3.7 min.", "Together these used 8.6 vCPU-hours."]}}